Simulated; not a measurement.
{"film": "amorphous InGaZnO₄", "defect": "one H in an oxygen vacancy", "method": "Plane-wave PAW DFT in VASP 6.6.1, with the potentials In_d, Ga_d_GW, Zn, O and H, at 450 eV, in a periodic amorphous cell of about 72 metal atoms, made self-consistent at the one k-point (¼, ¼, ¼). Each run begins with a rough one in PBEsol, which in a charged cell gives a BRMIX warning, as it starts from neutral atoms. Every run is a single point at a structure that r²SCAN relaxed in our DFT code, in a cell that a learned potential had quenched. A defect's structure is a minimum from a search about one site. It needn't be the lowest there, nor its charge the stable one. The cell has one defect for about 100 O, and a uniform background cancels any charge. Its O are matched to the perfect film's by the least movement, which also names any vacant site, and a distance from the defect is from the nearest of that site and its H. r²SCAN and LAK are meta-GGAs, and HSE06 is a screened hybrid. A hyperfine coupling, as ESR or ENDOR sees it, is between the cell's one unpaired electron and a nucleus, with the atoms at rest, scalar relativity and no spin–orbit coupling. It has an isotropic (Fermi contact) part and a dipolar one, and its principal values include both. The core's polarisation is included for O, and left out for the metals. The nuclear g-factors are 5.586 for ¹H, −0.758 for ¹⁷O, 1.231 for ¹¹⁵In, 1.344 for ⁶⁹Ga and 0.350 for ⁶⁷Zn, from PySCF's table. An atom's spin is that within its own sphere, so the atoms' spins add up to less than one, and H's small sphere holds only about 37% of a neutral H atom's. The spread is the share of the atoms over which the spin lies, by the participation ratio of their spins' sizes. The pattern's standard deviation is that in field of all the ESR lines together, resolved splittings included, from the couplings of all the cell's In, Ga and H, taken as those isotopes, over all directions, at a g of 2 and in a much greater field. It isn't one line's width, and where one nucleus gives most of it, ESR may see separate lines. In, Ga and Zn count as bonded to O within 2.65, 2.35 and 2.5 Å, and to H within 2.45, 2.2 and 2.25, and H to O within 1.3.", "film's_making": "The film is modelled by 8 cubic, periodic and stoichiometric cells of 168 atoms, with no surface and no hydrogen of their own. A learned potential cooled each from a melt, at 10 K/ps from 1,900 to 700 K, at no pressure. r²SCAN relaxed the cells to zero pressure, though a cube keeps a shear stress of about 1 GPa, and aged them: it put a vacancy (neutral, and +2) or a proton at each O, or a hydride beside each metal atom, relaxed, undid that and relaxed again, and kept any form that was over 0.04 eV lower with no O–O or metal–metal bond. A wider search can still find lower ones. A sputtered or ALD film isn't made so, and its structure may differ.", "known_errors": "Such a form is almost never the stable one, and many sites have none. Of about 2,100, 99% lay over the mean of the two neighbouring charges in HSE06, and a neutral H atom by 1.7 to 3.2 eV. In eight small radicals in r²SCAN, each element's largest principal values were on average within 3% of those of PySCF with all electrons. In another, whose spin lies in a p orbital of O, r²SCAN's isotropic part there was 50% too large, and HSE06's 4%. At a Zn with spin in its d shell, the core's term that is left out can exceed the isotropic coupling. In six defects' cells in r²SCAN, four k-points moved the largest isotropic coupling by at most 3%, though in three the gap closed, so a larger cell, which wasn't tried, might not hold the electron so. LAK's and HSE06's values are at r²SCAN's structure, and would differ at their own. No second code has repeated a film.", "lab_check": "Against the largest principal values at ten nuclei, of interstitial Zn in ZnSe, H in CaF₂, muonium in MgO and the radicals ZnH, GaO and InO, HSE06's median miss was 5%, with eight within 30%, which passes our bars of 15% and three quarters. r²SCAN's was 5%, and LAK's 6%. But the only Ga and In among them, in GaO and InO, were 46 and 68% too small in HSE06, 30 and 44% in r²SCAN, and 10 and 12% in LAK. We found no measured coupling of a vacancy, or in a film.", "series": "Hyperfine couplings: single H atoms in oxygen vacancies in amorphous InGaZnO₄", "cell": {"name": "cell 2, site 83", "atoms_with_no_defect": "In24 Ga24 Zn24 O96", "side_Å": 12.93, "film's_density_g/cm³": 5.84}, "charge": "0", "hydrogen_is": "H on metal", "metals_about_the_vacant_site_in_the_perfect_film": "InGaZn2", "atoms_within_4_Å_of_the_defect_or_described_below,_by_their_numbers_in_this_cell,_xyz_in_Å": "the vacant site: -0.31 0.52 0.62; H 167: 0.00 0.00 0.00; Zn 50: 1.31 0.85 -0.85; In 2: 0.76 -1.41 1.06; Ga 42: -0.77 1.51 2.25; Zn 63: -1.89 1.97 -0.37; O 103: 2.54 -0.46 0.27; O 164: -0.32 -2.65 -0.49; O 97: -1.42 3.02 1.31; O 129: 1.44 2.59 -0.18; O 104: 0.97 1.73 2.85; O 73: -0.86 -1.60 2.51; O 157: -2.93 0.45 -0.75; O 78: 1.91 -0.35 -2.29; O 109: -0.97 -1.02 -2.66; O 110: -0.80 1.94 -2.26; In 19: -2.38 -1.64 -1.22; In 23: 0.75 -2.10 -2.22; O 124: 1.69 -0.97 3.02; Ga 37: -0.74 0.60 -3.50; O 96: -1.55 1.47 3.92; In 12: 2.31 2.93 1.69; O 154: -3.24 -1.88 0.68; In 3: -0.37 4.58 0.09; Zn 48: -2.82 4.08 2.25; Ga 43: -1.01 2.72 5.11", "about_this_form": ["In r²SCAN this form's highest filled level lies over the conduction edge or within 0.3 eV of it, so in a larger cell the band may take its electrons."], "electrons": "one more than O²⁻, OH⁻, H⁻ and H₂ need", "spin's_spread": {"r²SCAN": 0.028, "LAK": 0.026, "HSE06": 0.023}, "atom_with_the_most_spin_in_its_sphere": {"r²SCAN": "Ga 42", "LAK": "Ga 42", "HSE06": "Ga 42"}, "nuclei,_which_are_any_H_and_the_atoms_with_the_most_spin_or_contact_density": [{"nucleus": "¹H of atom 167", "neighbours_(and_how_many_O_each_metal_has)": "Zn at 1.78 Å (3 O), In at 1.92 Å (5 O); nearest O at 2.59 and 2.71 Å", "spin_in_s,_p_and_d": {"r²SCAN": "0.017 0.001 0.000", "LAK": "0.017 0.001 0.000", "HSE06": "0.015 0.001 0.000"}, "isotropic_coupling_MHz": {"r²SCAN": 69.9, "LAK": 68.7, "HSE06": 57.5}, "principal_values_MHz": {"r²SCAN": [65.4, 66.1, 78.0], "LAK": [64.1, 64.9, 77.2], "HSE06": [52.4, 53.1, 67.0]}}, {"nucleus": "⁶⁹Ga of atom 42", "neighbours": "O at 1.84, 1.85 and 1.89 Å; nearest metal Zn at 2.90 Å", "from_the_defect_Å": 1.97, "in_the_perfect_film": "O at 1.85, 1.85, 1.85 and 1.86 Å; nearest metal Zn at 2.82 Å", "moved_from_there_Å": 0.25, "spin_in_s,_p_and_d": {"r²SCAN": "0.164 0.115 0.000", "LAK": "0.175 0.119 -0.002", "HSE06": "0.175 0.119 0.003"}, "isotropic_coupling_MHz": {"r²SCAN": 3247, "LAK": 3511, "HSE06": 3431}, "principal_values_MHz": {"r²SCAN": [3177, 3178, 3386], "LAK": [3433, 3434, 3665], "HSE06": [3356, 3356, 3580]}}, {"nucleus": "¹⁷O of atom 97", "neighbours_(and_how_many_O_each_metal_has)": "Ga at 1.89 Å (3 O), Zn at 1.99 Å (4 O), Zn at 2.04 Å (4 O), In at 2.25 Å (5 O)", "from_the_defect_Å": 2.82, "in_the_perfect_film": "Ga at 1.85 Å (4 O), Zn at 1.97 Å (4 O), Zn at 2.11 Å (5 O), In at 2.24 Å (6 O)", "moved_from_there_Å": 0.03, "spin_in_s,_p_and_d": {"r²SCAN": "0.015 0.054 0.000", "LAK": "0.014 0.060 0.000", "HSE06": "0.016 0.055 0.000"}, "isotropic_coupling_MHz": {"r²SCAN": -138, "LAK": -137, "HSE06": -148}, "principal_values_MHz": {"r²SCAN": [-127, -128, -160], "LAK": [-126, -126, -158], "HSE06": [-136, -137, -172]}}, {"nucleus": "¹⁷O of atom 104", "neighbours_(and_how_many_O_each_metal_has)": "Ga at 1.85 Å (4 O), Ga at 1.85 Å (3 O), In at 2.14 Å (6 O)", "from_the_defect_Å": 2.84, "in_the_perfect_film": "Ga at 1.85 Å (4 O), Ga at 1.87 Å (4 O), In at 2.19 Å (6 O), Zn at 2.40 Å (4 O)", "moved_from_there_Å": 0.25, "spin_in_s,_p_and_d": {"r²SCAN": "0.006 0.036 0.000", "LAK": "0.006 0.041 0.000", "HSE06": "0.007 0.038 0.000"}, "isotropic_coupling_MHz": {"r²SCAN": -57.1, "LAK": -58.4, "HSE06": -59.3}, "principal_values_MHz": {"r²SCAN": [-49.2, -49.4, -72.6], "LAK": [-50.2, -50.5, -74.6], "HSE06": [-50.9, -51.1, -75.9]}}, {"nucleus": "⁶⁷Zn of atom 50", "neighbours": "O at 1.86, 1.97 and 2.12 Å; H at 1.78 Å; nearest metal In at 3.02 Å", "from_the_defect_Å": 1.78, "in_the_perfect_film": "O at 1.87, 1.99, 2.12 and 2.19 Å; nearest metal In at 3.10 Å", "moved_from_there_Å": 0.15, "spin_in_s,_p_and_d": {"r²SCAN": "0.003 0.006 0.003", "LAK": "0.003 0.006 0.003", "HSE06": "0.003 0.006 0.002"}, "isotropic_coupling_MHz": {"r²SCAN": 12.7, "LAK": 14.1, "HSE06": 13.9}, "principal_values_MHz": {"r²SCAN": [11.1, 11.6, 15.4], "LAK": [12.4, 12.9, 16.9], "HSE06": [12.5, 12.9, 16.4]}}, {"nucleus": "¹¹⁵In of atom 3", "neighbours": "O at 2.09, 2.11, 2.12, 2.25 and 2.28 Å; nearest metal Zn at 3.06 Å", "from_the_defect_Å": 4.1, "in_the_perfect_film": "O at 2.09, 2.12, 2.14, 2.24, 2.28 and 2.60 Å; nearest metal Zn at 3.12 Å", "moved_from_there_Å": 0.06, "spin_in_s,_p_and_d": {"r²SCAN": "0.007 0.003 0.001", "LAK": "0.006 0.003 0.001", "HSE06": "0.007 0.003 0.001"}, "isotropic_coupling_MHz": {"r²SCAN": 219, "LAK": 169, "HSE06": 190}, "principal_values_MHz": {"r²SCAN": [215, 216, 226], "LAK": [165, 165, 176], "HSE06": [185, 186, 198]}}, {"nucleus": "⁶⁷Zn of atom 48", "neighbours": "O at 1.97, 1.97, 1.99 and 1.99 Å; nearest metal Zn at 2.84 Å", "from_the_defect_Å": 4.66, "in_the_perfect_film": "O at 1.97, 1.97, 1.97 and 2.00 Å; nearest metal Zn at 2.84 Å", "moved_from_there_Å": 0.05, "spin_in_s,_p_and_d": {"r²SCAN": "0.006 0.003 0.000", "LAK": "0.006 0.003 0.000", "HSE06": "0.006 0.004 0.000"}, "isotropic_coupling_MHz": {"r²SCAN": 28.5, "LAK": 25.2, "HSE06": 25.5}, "principal_values_MHz": {"r²SCAN": [27.8, 27.9, 29.9], "LAK": [24.4, 24.5, 26.7], "HSE06": [24.7, 24.8, 26.9]}}, {"nucleus": "⁶⁹Ga of atom 43", "neighbours": "O at 1.81, 1.81, 1.84 and 1.87 Å; nearest metal Zn at 2.98 Å", "from_the_defect_Å": 5.05, "in_the_perfect_film": "O at 1.83, 1.84, 1.85 and 1.85 Å; nearest metal Zn at 3.03 Å", "moved_from_there_Å": 0.12, "spin_in_s,_p_and_d": {"r²SCAN": "0.005 0.003 0.001", "LAK": "0.005 0.003 0.001", "HSE06": "0.005 0.003 0.001"}, "isotropic_coupling_MHz": {"r²SCAN": 108, "LAK": 100, "HSE06": 94}, "principal_values_MHz": {"r²SCAN": [106, 106, 113], "LAK": [97, 97, 106], "HSE06": [92, 92, 99]}}], "ESR_pattern's_standard_deviation_mT": {"whole": {"r²SCAN": 132.4, "LAK": 141.7, "HSE06": 138.8}, "without_the_nucleus_that_adds_most": {"r²SCAN": 26.5, "LAK": 20.0, "HSE06": 21.5}}, "run_times": ["r²SCAN single point with spin, and hyperfine couplings, in VASP (168 atoms): 2,455 s on 16 vCPUs (Intel Xeon).", "LAK single point with spin, and hyperfine couplings, in VASP (168 atoms): 2,265 s on 16 vCPUs (AMD EPYC).", "HSE06 single point with spin, and hyperfine couplings, in VASP (168 atoms): 2,986 s on 32 vCPUs (Intel Xeon)."]}